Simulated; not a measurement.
{"formula": "La2Ni4PtGe3", "space_group": "P-4m2", "property": "electric field gradients and quadrupole couplings", "method": {"name": "r²SCAN", "program": "our DFT code", "known_error": "These runs use's own PAW data, which differ from the ground state's."}, "notes": ["The gradients are for atoms at rest. Vzz is the tensor's principal value of largest size. A coupling is the size of eQVzz/h, for the isotope's tabulated quadrupole moment Q (Stone, IAEA, INDC(NDS)-0833, 2021). A site's number counts its element's sites in the structure's order.", "Spin–orbit coupling is left out, which can move the gradients at and beside Pt. In our tests it moved some heavy elements' by next to nothing, and Bi's in Bi₂Se₃ by over half.", "We haven't compared a gradient at Pt with measurement, so the known error doesn't cover it."], "caution": "Some of these results are doubtful; see the notes after them.", "structure": {"cell": {"a": 4.187, "c": 9.803}, "sites": [["La", "2g", 0, 0.5, 0.2517], ["Ni", "1a", 0, 0, 0], ["Ni", "1b", 0.5, 0.5, 0], ["Ni", "2g", 0, 0.5, 0.6381], ["Pt", "1c", 0.5, 0.5, 0.5], ["Ge", "1d", 0, 0, 0.5], ["Ge", "2g", 0, 0.5, 0.8809]], "relaxed_in": "r²SCAN", "starting_structure": "a calculated one from the Alexandria database"}, "values": {"sites": {"La": {"Vzz_1e21_V_per_m2": 1.66, "asymmetry": 0.7, "isotope": "139La", "quadrupole_coupling_size_MHz": 8.28, "highest_NQR_line_MHz": 1.68}, "Ni1": {"Vzz_1e21_V_per_m2": 0.26, "asymmetry": 0.0, "isotope": "61Ni", "quadrupole_coupling_size_MHz": 1.0, "highest_NQR_line_MHz": 0.501}, "Ni2": {"Vzz_1e21_V_per_m2": 0.77, "asymmetry": 0.0, "isotope": "61Ni", "quadrupole_coupling_size_MHz": 3.02, "highest_NQR_line_MHz": 1.51}, "Ni3": {"Vzz_1e21_V_per_m2": 1.75, "asymmetry": 0.1, "isotope": "61Ni", "quadrupole_coupling_size_MHz": 6.87, "highest_NQR_line_MHz": 3.44}, "Pt": {"Vzz_1e21_V_per_m2": 7.27, "asymmetry": 0.0, "Vzz_axis": "along c"}, "Ge1": {"Vzz_1e21_V_per_m2": -8.24, "asymmetry": 0.0, "isotope": "73Ge", "quadrupole_coupling_size_MHz": 39.1, "highest_NQR_line_MHz": 6.51}, "Ge2": {"Vzz_1e21_V_per_m2": 0.57, "asymmetry": 0.91, "isotope": "73Ge", "quadrupole_coupling_size_MHz": 2.72, "highest_NQR_line_MHz": 0.421}}}, "ground_state": {"method": "r²SCAN", "program": "our DFT code", "energy_above_hull_meV_per_atom": 60, "magnetic_order": "none"}, "notes_on_the_results": {"notes": ["By Löwdin's projections in our DFT code, Pt's d orbitals hold 9.03 electrons, and dxy + dx²−y² − (dxz + dyz)/2 − dz² is −0.03, with z along the axis of Vzz. These counts move charge from anions to cations, so they compare only between sites with like neighbours, and to about 0.03 electron. A positive imbalance makes Vzz more positive, but uneven p orbitals, which aren't counted, often outweigh it.", "The gradient at Pt is what is left of large parts that cancel.", "The gradient at Ni1, Ni2 and Ni3 is less sure than the known error says. In our repeats of gradients over 0.3 × 10²¹ V/m² that passed our other checks, our DFT code's and VASP's sizes differed by over a quarter at 17 of 48 sites of Ni, against 4% of the sites of most other elements.", "At La, Ni1, Ni2, Ni3, Ge1 and Ge2, a coarser mesh of k-points may change the gradient by up to a quarter, or by 0.04 × 10²¹ V/m² where it is small.", "Where the asymmetry is near 1, Vzz's sign and axis say little."]}, "run_times": {"this_property": ["Our DFT code, r²SCAN single point with electric field gradients (10 atoms, 2,352 k-points): 5.3 min on 4 vCPUs (Intel Xeon).", "Our DFT code, r²SCAN single point with electric field gradients on a coarser k-mesh as a check (10 atoms, 1,152 k-points): 73 s on 4 vCPUs (Intel Xeon).", "Our DFT code, r²SCAN single point (10 atoms, 576 k-points): 73 s on 4 vCPUs (AMD EPYC).", "Together these used 31 vCPU-minutes."]}}